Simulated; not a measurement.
{"formula": "IrPd3Pt4", "space_group": "I4/mmm", "property": "orbital make-up of the electronic states", "method": {"name": "r²SCAN, with Löwdin's projections of the states", "program": "our DFT code", "known_error": "In our tests on 61 crystals, our DFT code and VASP agreed within 0.05 eV on a centre and 1 point on a share nine times in ten, but another choice of orbitals often changes a share by 10 to 60% of itself, and typically moves a centre by 0.1 eV, or by 0.3 for an early metal's d and 0.7 for a metal's p."}, "notes": ["Our DFT code projects the states on free atoms' orbitals, made orthogonal by Löwdin's method, and our own script averages over energy, so counts and shares are approximate.", "A shell's centre is the mean energy of the middle 80% of its filled states, over all its element's atoms, and its marks are the means around their 10% and 90% points. Its count includes its share of the bonds, so a formally empty shell has one too.", "Energies are from the Fermi level, and states are counted down to −12 eV. A shell may have gaps between its marks, so its centre is a mean and needn't be a level. Weight in a distant band can pull a mark far out, and the centre too.", "Densities of states are of both spins, and are converged to about 5%, except beside narrow peaks and in dips. Those at the Fermi level are averaged over about 0.1 eV, so beside a steep edge they take in its tail.", "The rest of the states lies in shells that aren't named, such as most elements' outer s, or in no orbital, as between the atoms. Most metals' empty p shells aren't projected on, so their neighbours' counts and shares take in part of that weight.", "These states are calculated without spin–orbit coupling, which would split Ir 5d and Pt 5d."], "values": {"filled_shells": {"Ir 5d": {"electrons_per_atom": 7.9, "centre_eV": -3.16, "lower_mark_eV": -6.0, "upper_mark_eV": -0.5}, "Pd 4d": {"electrons_per_atom": 9.2, "centre_eV": -2.86, "lower_mark_eV": -5.5, "upper_mark_eV": -0.6}, "Pt 5d": {"electrons_per_atom": 8.9, "centre_eV": -3.4, "lower_mark_eV": -5.9, "upper_mark_eV": -0.7}}, "states_at_the_fermi_level_per_eV_per_atom": 1.55, "mean_states_per_eV_per_atom_in_ranges_from_the_fermi_level": {"−1.5 to 0 eV": 1.4, "−0.3 to 0 eV": 1.75, "0 to 0.3 eV": 1.2, "0 to 1.5 eV": 0.6}, "shares_at_the_fermi_level_percent": {"Pt 5d": 41, "Pd 4d": 38, "Ir 5d": 17, "the rest": 5}, "states_at_the_fermi_level_per_eV_per_atom_of_its_element": {"Ir 5d": 2.07, "Pd 4d": 1.56, "Pt 5d": 1.28}}, "structure": {"cell": {"a": 3.897, "c": 15.765}, "sites": [["Ir", "2a", 0, 0, 0], ["Pd", "2b", 0, 0, 0.5], ["Pd", "4e", 0, 0, 0.2483], ["Pt", "8g", 0, 0.5, 0.1228]], "relaxed_in": "r²SCAN", "starting_structure": "a calculated one from the Alexandria database"}, "ground_state": {"method": "r²SCAN", "program": "our DFT code", "energy_above_hull_meV_per_atom": 46, "magnetic_order": "none"}, "notes_on_the_results": {"notes": ["Within 1.5 eV of the Fermi level the density of states, per eV and atom and averaged over about 0.1 eV, is highest (1.80) at −0.15 eV. Within 1.5 eV of the Fermi level it is lowest (0.17) at +1.10 eV."]}, "run_times": {"this_property": ["Our DFT code, r²SCAN single point with density of states (8 atoms, 9×9×9 k-mesh, 17×17×17 k-mesh for the density of states): 24 s on 16 vCPUs (AMD EPYC)."]}}